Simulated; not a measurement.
{"property": "capture of carriers at a defect's level", "host": "monoclinic HfO₂", "formula": "HfO2", "space_group": "P2_1/c", "defect": "Ca on a site of Hf next to a vacancy of O", "symbol": "Ca_Hf–v_O", "level": "(0/-1)", "lies_on": "site 2 of O's 2 kinds (3 Hf at a mean 2.08 Å in the crystal)", "series": ["Capture at the levels of Ca_Hf–v_O in monoclinic HfO₂", "Capture at the (0/-1) level of Ca_Hf in monoclinic HfO₂, alone and with a neighbouring defect", "Capture at the (0/-1) level of v_O in monoclinic HfO₂, alone and with a neighbouring defect"], "method": "Every value is calculated by DFT, and not measured, in our plane-wave PAW DFT code. Each is under its method's name: the screened hybrid HSE06; DD-r²SCAN, which is r²SCAN with a share of 1/ε∞ = 0.22 of unscreened exact exchange; the middle-range hybrid HISS; or plain r²SCAN, whose gap is too narrow. The cell has 144 sites, on r²SCAN's lattice, with one mean-value k-point and smooth cutoffs centred on 510 eV (HSE06 and HISS) and 540 eV (DD-r²SCAN and r²SCAN). Each charge's start came from a search of many sites, shapes and spins in r²SCAN and HSE06, on an earlier build. HSE06 relaxed those starts. To find two states that a downhill path joins, one charge's structure is then given the other charge and relaxed. Each method relaxed both states at those spins, and followed each along the line through the minima, with closed shells kept unpolarised. Lower electronic states were searched for at both minima's structures, and not at the other points. The points take a looser SCF tolerance than the default, which moved a test's energy by under 0.2 meV. Where the carrier leaves its orbital on the defect, the difference of the two curves is extended as a straight line. Levels have Kumagai and Oba's correction (Phys. Rev. B 89, 195205), and count from that method's own band edges. The ions beyond the cell are added, as a second vibration that a point charge displaces, to the relaxation energies, Huang–Rhys factors, light, barriers and cross-sections. Cross-sections follow Alkauskas, Yan and Van de Walle (Phys. Rev. B 90, 075202), on each method's anharmonic curves. All take HSE06's electron–phonon coupling with the bands within 26 meV of the edge, uncorrected for the cell's charge, and a point charge's Sommerfeld factor at HSE06's harmonic mean mass. That analysis is by our own code. There is no spin–orbit coupling, dispersion term, vibrational entropy or narrowing of the gap by vibrations.", "lab_check": {"result": "This kind missed most of the marks that were set before it was compared with measurements. Only its levels passed. The figures are HSE06's, mostly for Si, Ge and GaN, and no gate oxide or silicon nitride was checked.", "levels": "Passed in HSE06 and DD-r²SCAN, and missed in the other two. 55 of 57 were found, and missed by 0.13 eV on average (10% of the gap), and by up to 0.67. DD-r²SCAN's missed by 0.13, HISS's by 0.18 and r²SCAN's by 0.28. Differences within a host missed by 0.14 eV, which is 90% of their mean size, though those over 0.2 eV had the right sign in 93% of pairs. The only three in oxides (Ga₂O₃ and ZnO) were all about 0.4 eV too shallow (34 to 71% of their depth). HSE06's gaps of GaN and AlN are 8% too narrow, and the other hybrids' 5 to 16% too wide. Oxides' gaps may be further off.", "relaxation_energies": "Missed. 20 were too large by 0.17 eV on average (53% of the measured mean), as an offset and not a factor, and the other hybrids' were larger still. In GaN about 0.07 eV of that comes from how the measured ones are defined. Changes within a host were good to 28%, and those over 0.1 eV had the right sign in 96% of pairs. Ten phonon energies were 37% too low, largely as they leave out the ions beyond the cell.", "light": "Missed. All 16 energies were too low, by 0.45 eV on average (17%; DD-r²SCAN's missed by 12% and HISS's by 11%) and by up to 1.3 in ZnO, though changes over 0.2 eV within a host all had the right sign. Ten widths in GaN were within 11% on average, but their order was unreliable.", "cross_sections": "Missed badly. 30 of 44 got a value. The 16 that release under three times their relaxation energy were off by a median factor of 10, and by up to 10⁵. The other 14 were off by a median factor of about 6,000, and by up to 10¹⁰ or more, nearly all too low, as were all 7 at attractive centres.", "barriers": "Missed. The cross-sections' own had a value for only 11, which missed by 0.02 eV on average, or as much as their size. Of the 16 classical barriers on the curves, 8 were under 0.1 eV, and the rest were 0.12 to 2.3 eV. So a high barrier or a small cross-section here doesn't show that the real capture is slow."}, "known_error": "A random sample, of 69 levels of 25 defects, was repeated in HSE06 in a cell about twice as large, at one k-point. In gaps over 2 eV the levels moved by 0.3% of the gap on average, the relaxation energies by 1.5% of their mean and the barriers by 5% of theirs. In narrower gaps those were 1.3%, 7% and 27%, the last mostly in a few cases. Cross-sections typically moved under twofold, but at worst by over 10⁵ (in Ge). By the later, fuller set of those repeats, about one in nine distances between the minima, and one in seven Huang–Rhys factors, moved by 10% or more. Searching 26 crossings in all coordinates changed their barriers by about 20% of their mean, and lowered 5 by over 0.1 eV. In a small cell, VASP's HSE06 repeated 172 sums of the two relaxation energies to 0.3% of their mean in the wider gaps, and to 0.5% in the narrower. In one more it ended in another electronic state, and was 55% higher. A barrier that rests on an extended curve is rough. Searching 61 defects again, with three times the random moves, found a lower state at 7 of their 183 stable charges (4%).", "definitions": "Q is the mass-weighted distance along the straight line from the higher charge's minimum (x = 0) to the lower's (x = 1). A charge's relaxation energy is its energy at the other's structure above its own minimum. Its phonon energy is from the cell's curvature along Q about that minimum, and its Huang–Rhys factor counts the phonons in its relaxation. A barrier on the curves is the least classical energy at which the two states meet, with the carrier at its band's edge. Tunnelling or a crossing off the line can make a real activation energy far lower, and a repulsive centre's field adds to it. Marcus's is (released − λ)²/4λ, for the mean relaxation energy λ, where the two are within twofold. A capture is inverted if it releases more than the final charge's relaxation energy. Light's energies are vertical ones, between the level and that band's edge. They're given where they lie in the gap and both charges keep the carrier on the defect, and don't show that it glows. A width is at half height, for a Gaussian. It takes one vibration along the line for all those in the cell, and so is narrower than they would give wherever soft and stiff ones both take part. A cross-section is for direct capture by many phonons alone, into one final structure, and is the coefficient over √(3kT/m), with the density-of-states mass. It leaves out capture through excited or hydrogen-like states, other vibrations, Auger capture and light, so a real one can be far larger. The carrier is taken to be in its band, though many oxides trap holes by themselves. A host's atom between the sites, with an empty site beside it, has sometimes just swung aside by about 1 Å, with its bonds whole. A small v is a vacancy.", "notes_with_values_in_HSE06_unless_they_name_another_method": ["In this host HSE06 traps a hole with no defect, about 0.11 eV from its band's edge. So a defect binds one only by as much as its level is deeper than that.", "Some of these results are doubtful; see the notes after them."], "band_gap_eV": {"HSE06": 5.72, "DD-r²SCAN": 6.58, "HISS": 6.58, "r²SCAN": 4.59}, "level_above_valence_band_eV": {"HSE06": 4.37, "DD-r²SCAN": 4.78, "HISS": 5.01, "r²SCAN": 3.54}, "distance_between_the_minima_u½Å": {"HSE06": 3.5, "DD-r²SCAN": 3.51, "HISS": 3.53, "r²SCAN": 3.45}, "longest_move_of_an_atom_Å": {"HSE06": 0.31, "DD-r²SCAN": 0.31, "HISS": 0.31, "r²SCAN": 0.3}, "part_of_each_relaxation_energy_from_ions_beyond_the_cell_eV": 0.28, "states": [{"charge": 0, "net_spin_μB": 0, "structure_in_HSE06": "One Ca lies on a 7-fold site of Hf, with 6 O at 2.18 to 2.33 Å. A 3-fold site of O is empty, 2.09 Å from the Ca.", "relaxation_energy_eV": {"HSE06": 1.34, "DD-r²SCAN": 1.39, "HISS": 1.43, "r²SCAN": 1.27}, "phonon_energy_meV": {"HSE06": 27, "DD-r²SCAN": 27, "HISS": 28, "r²SCAN": 26}, "Huang_Rhys_factor": {"HSE06": 43.0, "DD-r²SCAN": 44.0, "HISS": 45.0, "r²SCAN": 41.0}}, {"charge": -1, "net_spin_μB": 1, "structure_in_HSE06": "One Ca lies on a 7-fold site of Hf, with 6 O at 2.19 to 2.41 Å. A 3-fold site of O is empty, 1.98 Å from the Ca.", "relaxation_energy_eV": {"HSE06": 1.34, "DD-r²SCAN": 1.4, "HISS": 1.45, "r²SCAN": 1.23}, "phonon_energy_meV": {"HSE06": 28, "DD-r²SCAN": 29, "HISS": 29, "r²SCAN": 28}, "Huang_Rhys_factor": {"HSE06": 40.0, "DD-r²SCAN": 42.0, "HISS": 43.0, "r²SCAN": 38.0}}], "electron_capture": {"reaction": "Ca_Hf–v_O(0) + e⁻ → Ca_Hf–v_O(-1)", "centre": "neutral", "energy_released_eV": {"HSE06": 1.35, "DD-r²SCAN": 1.8, "HISS": 1.57, "r²SCAN": 1.04}, "barrier_rests_on_an_extended_curve_in": "DD-r²SCAN and HISS", "barrier_on_the_curves_eV": {"HSE06": 0.0, "DD-r²SCAN": 0.03, "HISS": 0.0, "r²SCAN": 0.01}, "Marcus's_barrier_eV": {"HSE06": 0.0, "DD-r²SCAN": 0.03, "HISS": 0.0, "r²SCAN": 0.01}, "emitted_light_eV": {"DD-r²SCAN": 0.4, "HISS": 0.12}, "absorbed_light_that_frees_the_carrier_eV": {"HSE06": 2.69, "DD-r²SCAN": 3.19, "HISS": 3.0, "r²SCAN": 2.31}, "direct_multiphonon_cross_section_at_300_K_cm²": {"HSE06": 1e-14, "DD-r²SCAN": 4.3e-15, "HISS": 9.4e-15, "r²SCAN": 7.3e-15}, "its_range_among_the_hybrids_in_decades": 0.4, "in_HSE06": {"coupling_eV_per_u½Å": 0.018, "coupling_taken_at": "Ca_Hf–v_O(-1)", "Sommerfeld_factor_at_300_K": 1.0, "coefficient_at_300_K_cm³_per_s": 9.7e-08, "cross_section_cm²": {"150 K": 1.7e-14, "450 K": 7.3e-15}, "its_activation_energy_near_300_K_eV": -0.02}}, "hole_capture": {"reaction": "Ca_Hf–v_O(-1) + h⁺ → Ca_Hf–v_O(0)", "centre": "attractive", "energy_released_eV": {"HSE06": 4.37, "DD-r²SCAN": 4.78, "HISS": 5.01, "r²SCAN": 3.54}, "barrier_on_the_curves_eV": {"DD-r²SCAN": "over 2.5", "HISS": "over 2.5"}, "Marcus's_barrier_eV": {"HSE06": 1.72, "DD-r²SCAN": 2.06, "HISS": 2.21, "r²SCAN": 1.05}, "emitted_light_eV": {"HSE06": 3.03, "DD-r²SCAN": 3.39, "HISS": 3.57, "r²SCAN": 2.27}, "its_width_at_0_K_eV": {"HSE06": 0.53, "DD-r²SCAN": 0.54, "HISS": 0.55, "r²SCAN": 0.52}, "absorbed_light_that_frees_the_carrier_eV": {"HSE06": 5.71, "DD-r²SCAN": 6.18, "HISS": 6.45}, "doubts_on_the_cross_section": "In HSE06 the capture releases over three times its relaxation energy, where one vibration gives far too little, and other routes usually take over. An attractive centre often captures much faster through its hydrogen-like states.", "direct_multiphonon_cross_section_at_300_K_cm²": {"HSE06": "under 1e-24", "DD-r²SCAN": "under 1e-24", "HISS": "under 1e-24", "r²SCAN": "under 1e-24"}, "in_HSE06": {"coupling_eV_per_u½Å": 0.0088, "coupling_taken_at": "Ca_Hf–v_O(0)", "Sommerfeld_factor_at_300_K": 15.0}}, "agreement_between_methods": {"the_level_lies": {"in the gap's upper half": "HSE06, DD-r²SCAN, HISS and r²SCAN"}, "the_lower_barrier_on_the_curves_is": {"the electron's": "HSE06, DD-r²SCAN, HISS and r²SCAN"}, "the_electron's_capture_is": {"inverted": "HSE06, DD-r²SCAN and HISS", "not inverted": "r²SCAN"}, "the_hole's_capture_is": {"inverted": "HSE06, DD-r²SCAN, HISS and r²SCAN"}, "range_of_λ_among_the_hybrids_as_percent_of_its_mean": 7}, "atoms_in_HSE06": {"orbital_that_takes_the_carrier": "By Löwdin's projections at x = 0.5 and one k-point, which can make like atoms differ, it has 31% on Hf1 (mostly d), 28% on Hf2 (mostly d) and 13% on Ca1 (mostly s), and 3% on the half of the atoms that is furthest from the defect.", "bonds_and_near_distances_that_change_most_Å_from_0_to_-1": ["Hf2–Hf1 3.812 → 3.540", "Hf1–Ca1 4.135 → 3.899", "Hf4–O1 2.414 → 2.189", "Hf2–Ca1 3.490 → 3.345", "O12–Hf1 2.026 → 2.159", "O7–Ca1 2.332 → 2.409", "Hf2–O11 2.022 → 2.091", "O5–Ca1 2.295 → 2.362", "O1–Hf3 2.345 → 2.282"], "shortest_distances_between_a_vacancy's_neighbours_Å": ["Hf–Ca 3.49 → 3.35 (3.31 in the perfect crystal)", "Hf–Hf 3.81 → 3.54 (3.41 in the perfect crystal)", "Hf–Ca 4.13 → 3.90 (3.91 in the perfect crystal)"], "columns": "atom | place at x = 0, in Å from the defect's middle | move to x = 1, in Å | moments at x = 0 and 1, in μB | Bader charges likewise", "nearest_atoms": ["Ca1 | -0.89 0.52 -0.15 | 0.09 -0.05 0.02 | 0.00 0.15 | 1.59 1.56", "O1 | 2.82 -0.95 0.93 | 0.28 -0.05 0.12 | 0.00 0.05 | -1.44 -1.46", "O2 | 0.42 2.09 -0.91 | -0.02 0.05 0.01 | 0.00 0.01 | -1.36 -1.36", "O3 | -1.58 -1.00 -1.62 | 0.01 -0.01 -0.01 | 0.00 0.00 | -1.40 -1.40", "O4 | -0.02 1.19 1.83 | -0.01 0.01 0.05 | 0.00 0.02 | -1.36 -1.36", "Hf1 | 2.18 -2.20 -0.66 | -0.06 0.12 0.10 | 0.00 0.30 | 2.73 2.41", "O5 | -2.49 1.74 0.95 | 0.01 -0.01 -0.01 | 0.00 0.00 | -1.41 -1.41", "O6 | -2.00 -1.09 1.11 | -0.01 -0.01 0.00 | 0.00 0.00 | -1.40 -1.40", "Hf2 | 1.65 0.25 2.22 | -0.01 -0.07 -0.09 | 0.00 0.26 | 2.72 2.50", "O7 | -2.03 1.67 -1.83 | 0.01 -0.01 0.00 | 0.00 0.00 | -1.40 -1.40", "O8 | 1.23 -1.21 -2.23 | 0.04 -0.09 -0.10 | 0.00 0.02 | -1.39 -1.39", "O9 | 0.32 -3.00 -0.73 | 0.00 -0.04 -0.03 | 0.00 0.01 | -1.38 -1.38", "O10 | 0.48 -1.37 2.70 | 0.00 -0.03 0.02 | 0.00 0.02 | -1.38 -1.39", "Hf3 | 4.26 0.57 -0.13 | 0.02 0.00 0.01 | 0.00 0.01 | 2.76 2.76", "Hf4 | 3.84 -2.48 2.50 | 0.01 0.01 0.00 | 0.00 0.01 | 2.77 2.77", "O11 | 2.32 1.63 3.54 | -0.01 -0.02 -0.04 | 0.00 0.01 | -1.39 -1.40", "O12 | 3.15 -3.59 -1.77 | -0.02 0.02 0.02 | 0.00 0.01 | -1.39 -1.40"]}, "curves_in_HSE06": {"columns": "x | Q in u½Å | the cell's energy in eV above its own minimum, of Ca_Hf–v_O(0) | of Ca_Hf–v_O(-1). Brackets mark a point that the curve leaves out, as one charge's electrons are changing their state there or before it, and a dash one that wasn't obtained.", "points": ["-1.53 | -5.34 | 2.610 | –", "-1.13 | -3.96 | 1.408 | –", "-0.75 | -2.61 | 0.605 | –", "-0.36 | -1.27 | 0.142 | (1.624)", "0.00 | 0.00 | 0.000 | 1.052", "0.25 | 0.87 | 0.066 | 0.618", "0.50 | 1.75 | 0.265 | 0.283", "0.75 | 2.62 | 0.595 | 0.072", "1.00 | 3.50 | 1.059 | 0.000", "1.35 | 4.72 | 1.933 | 0.149", "1.70 | 5.94 | 3.076 | 0.610", "2.05 | 7.16 | 4.502 | 1.409", "2.41 | 8.43 | 6.270 | 2.608"]}, "host_crystal": {"primitive_cell_Å": ["5.1136 0.0000 -0.0068", "0.0000 5.1816 0.0000", "-0.8647 0.0000 5.2237"], "supercell_matrix": [[-1, 2, -1], [1, 2, 1], [2, -1, -1]], "nearest_image_Å": 12.4, "means_over_directions_in_r²SCAN": {"optical_permittivity": 4.55, "static_permittivity": 17.6, "mean_longitudinal_optical_phonon_meV": 83}, "masses_of_one_band_and_valley_in_HSE06": {"electron": {"density_of_states": 1.6, "harmonic_mean": 1.3}, "hole": {"density_of_states": 3.1, "harmonic_mean": 2.7}}}, "notes_on_the_results": {"notes_with_values_in_HSE06_unless_they_name_another_method": ["This Ca_Hf–v_O(-1) lies 0.05 eV above the lowest that was found at that charge. The level between the two charges' lowest states is at 4.32 eV from the valence band's edge."]}, "run_times": ["HSE06 relaxation and search for lower electronic states in our DFT code, 3 runs (143 atoms): 28 to 38 s each on one H100.", "HSE06 in our DFT code: both charges' relaxations, the points of both curves, and the searches for lower electronic states (143 atoms): 218 s on one H100.", "HSE06 relaxation of the perfect supercell, and band edges in the primitive cell, in our DFT code (144 atoms): 19 s on one H200.", "HSE06 electron–phonon couplings with the band edges in our DFT code (143 atoms): 159 s on one H100.", "DD-r²SCAN in our DFT code: both charges' relaxations, the points of both curves, and the searches for lower electronic states (143 atoms): 265 s on one H100.", "DD-r²SCAN relaxation of the perfect supercell, and band edges in the primitive cell, in our DFT code (144 atoms): 17 s on one H200.", "HISS in our DFT code: both charges' relaxations, the points of both curves, and the searches for lower electronic states (143 atoms): 285 s on one H100.", "HISS relaxation of the perfect supercell, and band edges in the primitive cell, in our DFT code (144 atoms): 49 s on one H200.", "r²SCAN in our DFT code: both charges' relaxations, the points of both curves, and the searches for lower electronic states (143 atoms): 1,099 s on 32 vCPUs (Intel Xeon 6975P-C).", "r²SCAN relaxation of the perfect supercell, and band edges in the primitive cell, in our DFT code (144 atoms): 20 s on 32 vCPUs (AMD EPYC)."]}